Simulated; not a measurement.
{"kind": "a ferroelectric domain wall's energy and its barrier to moving", "material": "ZnO", "phase": "wurtzite (P6₃mc), whose non-polar parent has flat hexagonal layers. That phase is assumed, and needn't be the stable one, nor switch in practice", "condition": "a bulk crystal strained across its polar axis, by −1% in both directions, with c relaxed, as in a film", "wall": "180° wall on (31-40), an IDB* with a kink every 3½ cells, whose step moves those kinks", "method": "Plane-wave PAW DFT at 0 K, with no applied field and no zero-point energy, in our DFT code, whose builds are named with the runs below. The main method is r²SCAN+rVV10, on whose forces the structures were relaxed. The periodic cell has 140 sites and two walls, and is 27 Å long. Its first two vectors are the single domain's, and its third was free, under that domain's own stress, so that the energies are enthalpies. The two domains were joined at a plane and relaxed, from 3 starts. The learned potential PET-MAD then relaxed 15 shaken or shifted copies of one wall, and DFT tried 1 of the other forms that it found. The step is a climbing elastic band of 7 images, on which one wall moves by 0.77 Å to its next like place, everywhere at once. PET-MAD relaxed 4 starting paths, and DFT 1 of them, with steps that the potential proposed. All that was done again in r²SCAN and PBEsol, each from its own relaxed crystal. The values in LDA and HSE06 are single points on the main method's structures, stretched to each one's own lattice, which tend to agree better than separate relaxations would. Our DFT code's energies are on a 4×2×1 k-mesh through Γ, where the relaxations had it shifted, at a cutoff of 540 eV (510 in HSE06). Its search for lower electronic states was on for each of those points, which were closed shells, without spin. A real wall moves far more easily, by small nuclei and with the help of heat.", "numerical_checks": "In a few early wurtzites and PbTiO₃, VASP's wall energies and barriers on the same structures lay within 3% of these. In 19 walls a search three times as wide changed no energy by over 0.1%, and lowered no barrier by over 3.4 mJ/m² (7%). In short cells of 17 wurtzites and PbTiO₃ the RPA's wall energies lay 3 to 14% over r²SCAN's, and its barriers within 9%. In AgI, CuI and CuBr its energies were 25 to 290% higher, and its barriers up to 41%. In nine fluorites its energies lay within 3%, but for the Pbca wall's, which were about 10 mJ/m² (35 to 71%) lower, and its barriers were up to 54% higher. In longer cells GaN's values moved by under 1%, and the energy and barrier of PbTiO₃'s 90° wall by 1.5 and 11%.", "series": ["The 180° wall on (31-40), an IDB* with a kink every 3½ cells, whose step moves those kinks, in bulk ZnO that is strained across its polar axis, changing the biaxial strain"], "lab_check": "No measured barrier or binding energy was found, nor any directly measured wall energy, so those are unchecked. The main method met five of six marks on walls' structure and gap, which were set beforehand. At GaN's (10-10) wall one domain's Ga layers lie 7.5 pm along c from the other's N layers, against a measured 8 ± 1 (7% less), and the wall expands by 4.7 pm, against 0 ± 4, which is the miss (1.7% of the planes' spacing; Labat et al., doi:10.1021/acsnano.5b03857). That plane is lower than (11-20), as is seen. The gap there is unchanged within 0.4%, where luminescence suggests a fall of 0.55% (arXiv:1607.04036). That met its mark only barely, so small changes of a gap shouldn't be trusted. In GaN with 31% Sc, the steps between facing columns are 2% larger for the metals, and 15% smaller for N, than those imaged in a film that its authors modelled at that share (arXiv:2312.08645).", "wall_energy_mJ_per_m2": {"r²SCAN+rVV10": 219.2, "r²SCAN": 197.6, "PBEsol": 190.8, "LDA": 221.7, "HSE06": 171.1}, "barrier_to_one_step_mJ_per_m2": {"r²SCAN+rVV10": 75.2, "r²SCAN": 73.6, "PBEsol": 72.9, "LDA": 81.2, "HSE06": 73.1}, "agreement": "The methods agree on the sign of the wall's energy, and span 23% of the largest value. The methods agree on the sign of the barrier, and span 10% of the largest value.", "frame": "The wall lies in the xy plane, with the domain A above it and B below, and a step moves it upwards, so that B grows. From the non-polar parent, A's cations are shifted against its anions towards +x, and B's towards −x, and at a 90° wall both towards +z as well. A row is a line of atoms along x.", "in_r²SCAN+rVV10": {"single_domain": {"lattice_Å": {"a": 3.194, "c": 5.25}, "tensile_stress_GPa": {"a": -2.2, "c": 0.0}, "change_of_polarisation_as_the_wall_passes_by_Berry_phases_µC_per_cm2": 179.4}, "expansion_across_the_wall_pm": 8, "offset_of_A's_cation_lattice_from_B's_along_x_and_y_pm": [73, -1], "rows_across_the_wall": {"columns": "element, height above the wall (Å), shift along x (Å) from the middle of its three anions in the basal plane and the two along c", "rows": ["Zn -6.3 -0.660", "Zn -6.0 -0.661", "Zn -5.5 -0.660", "Zn -5.2 -0.660", "Zn -4.7 -0.664", "Zn -4.5 -0.659", "Zn -4.0 -0.666", "Zn -3.7 -0.662", "Zn -3.2 -0.665", "Zn -2.9 -0.656", "Zn -2.4 -0.658", "Zn -2.2 -0.648", "Zn -1.7 -0.501", "Zn -1.4 -0.650", "Zn -0.9 -0.502", "Zn -0.6 -0.493", "Zn -0.1 -0.495", "Zn 0.1 0.495", "Zn 0.6 0.494", "Zn 0.9 0.502", "Zn 1.4 0.650", "Zn 1.7 0.501", "Zn 2.2 0.648", "Zn 2.4 0.658", "Zn 2.9 0.656", "Zn 3.2 0.664", "Zn 3.7 0.662", "Zn 4.0 0.666", "Zn 4.5 0.659", "Zn 4.7 0.664", "Zn 5.2 0.659", "Zn 5.5 0.661", "Zn 6.0 0.661", "Zn 6.3 0.660", "Zn 6.8 0.661"]}, "bonds_and_charges": {"about": "An ion's neighbours are the counter-ions within 1.27 times the mean of its three shortest bonds.", "in_a_domain": {"Zn": {"ions_by_number_of_neighbours": {"4": 2}, "shortest_mean_longest_bond_Å": [1.958, 1.96, 1.965], "least_and_most_Bader_charge": [1.29, 1.29]}, "O": {"least_and_most_Bader_charge": [-1.29, -1.29]}}, "within_2.9_Å_of_the_wall": {"Zn": {"ions_by_number_of_neighbours": {"4": 14}, "shortest_mean_longest_bond_Å": [1.922, 1.958, 2.02], "least_and_most_Bader_charge": [1.29, 1.29]}, "O": {"least_and_most_Bader_charge": [-1.3, -1.29]}}, "the_same_at_the_top_of_the_step": {"Zn": {"ions_by_number_of_neighbours": {"3": 1, "4": 14}, "shortest_mean_longest_bond_Å": [1.905, 1.956, 2.109], "least_and_most_Bader_charge": [1.28, 1.3]}, "O": {"least_and_most_Bader_charge": [-1.3, -1.29]}}}, "step": {"wall's_area_in_the_cell_Å2": 60.5, "images'_energies_meV": [0, 93, 239, 284, 259, 284, 200, 55, 0], "share_of_the_step's_dipole_by_formal_charges": [0.0, 0.12, 0.24, 0.35, 0.53, 0.65, 0.8, 0.92, 1.0], "furthest_move": "Zn, by 0.64 Å", "order": "The cell's 2 moving rows go one after another.", "field_that_would_tilt_every_image_below_the_start_to_first_order_MV_per_cm": 19.0}}, "in_r²SCAN": {"lattice_Å": {"a": 3.203, "c": 5.265}, "tensile_stress_GPa": {"a": -2.2, "c": 0.0}, "change_of_polarisation_as_the_wall_passes_by_Berry_phases_µC_per_cm2": 178.0}, "in_PBEsol": {"lattice_Å": {"a": 3.197, "c": 5.265}, "tensile_stress_GPa": {"a": -2.2, "c": 0.0}, "change_of_polarisation_as_the_wall_passes_by_Berry_phases_µC_per_cm2": 179.2}, "band_edges": {"about": "On the k-mesh, with the potentials lined up in the middles of the domains.", "r²SCAN+rVV10": {"gap_of_a_single_domain_eV": 1.201, "gap_of_the_cell_with_walls_eV": 1.194, "shifts_of_its_valence_and_conduction_edges_eV": [0.04, 0.03]}, "HSE06": {"gap_of_a_single_domain_eV": 2.52, "gap_of_the_cell_with_walls_eV": 2.525, "shifts_of_its_valence_and_conduction_edges_eV": [0.03, 0.03]}}, "structure_in_r²SCAN+rVV10": {"about": "The atoms within 5.5 Å of the plane where the domains were joined, in Å.", "cell": [[5.25, 0.0, 0.0], [0.0, 11.515, 0.0], [0.0, 6.623, 27.009]], "atoms": ["Zn -0.442 0.351 -5.273", "O 2.843 0.351 -5.277", "Zn 2.180 2.126 -4.781", "O 0.218 2.127 -4.775", "Zn -0.441 8.763 -4.506", "O 2.843 8.761 -4.510", "Zn 2.179 -0.983 -4.009", "O 0.218 -0.980 -4.000", "Zn -0.443 5.669 -3.750", "O 2.843 5.663 -3.751", "Zn 2.181 7.431 -3.235", "O 0.218 7.435 -3.228", "Zn -0.438 2.567 -2.979", "O 2.848 2.570 -2.990", "Zn 2.186 4.335 -2.466", "O 0.223 4.337 -2.472", "Zn -0.433 -0.535 -2.199", "O 2.852 -0.540 -2.217", "Zn 2.222 1.231 -1.741", "O 0.203 1.235 -1.724", "Zn -0.433 7.885 -1.428", "O 2.852 7.877 -1.444", "Zn 2.223 9.644 -0.957", "O 0.205 9.649 -0.942", "Zn -0.397 4.811 -0.695", "O 2.833 4.792 -0.694", "Zn 2.229 6.542 -0.177", "O 0.209 6.557 -0.164", "Zn 0.239 1.682 0.178", "O 2.259 1.667 0.166", "Zn 2.865 3.414 0.694", "O -0.365 3.433 0.693", "Zn 0.244 10.095 0.961", "O 2.262 10.090 0.946", "Zn 2.901 0.339 1.430", "O -0.384 0.348 1.446", "Zn 0.246 6.995 1.741", "O 2.264 6.991 1.725", "Zn 2.900 8.759 2.204", "O -0.384 8.765 2.221", "Zn 0.282 3.890 2.465", "O 2.245 3.888 2.471", "Zn 2.906 5.658 2.979", "O -0.380 5.655 2.990", "Zn 0.287 0.793 3.237", "O 2.250 0.789 3.230", "Zn 2.911 2.556 3.748", "O -0.376 2.561 3.749", "Zn 0.289 9.207 4.014", "O 2.250 9.204 4.005", "Zn 2.909 10.976 4.510", "O -0.376 10.978 4.514", "Zn 0.288 6.101 4.780", "O 2.250 6.099 4.774", "Zn 2.909 7.873 5.279", "O -0.376 7.873 5.283"]}, "run_times": ["r²SCAN+rVV10 relaxation of the unit cell in our DFT code, with starts or steps proposed by the learned potential PET-MAD, and its Berry phases, 2 runs (4 atoms): 22 to 30 s each on 8 vCPUs (AMD EPYC).", "r²SCAN+rVV10 relaxations and elastic bands of a clean wall in our DFT code, with starts or steps proposed by the learned potential PET-MAD (140 atoms): 1,878 s on 8 vCPUs (AMD EPYC).", "r²SCAN+rVV10 single points in our DFT code, with a search for lower electronic states (140 atoms): 193 s on 8 vCPUs (AMD EPYC).", "LDA relaxation of the unit cell in our DFT code, with starts or steps proposed by the learned potential PET-MAD, and its Berry phases, 2 runs (4 atoms): 22 to 34 s each on 8 vCPUs (AMD EPYC).", "LDA single points in our DFT code, with a search for lower electronic states (140 atoms): 159 s on 8 vCPUs (AMD EPYC).", "HSE06 relaxation of the unit cell in our DFT code, with starts or steps proposed by the learned potential PET-MAD, 2 runs (4 atoms): 25 to 38 s each on 8 vCPUs (AMD EPYC).", "HSE06 single points in our DFT code, with a search for lower electronic states (140 atoms): 67 s on one H100.", "r²SCAN relaxation of the unit cell in our DFT code, with starts or steps proposed by the learned potential PET-MAD, and its Berry phases, 2 runs (4 atoms): 21 to 23 s each on 8 vCPUs (AMD EPYC).", "r²SCAN relaxations and elastic bands of a clean wall in our DFT code, with starts or steps proposed by the learned potential PET-MAD (140 atoms): 2,467 s on 8 vCPUs (AMD EPYC).", "r²SCAN single points in our DFT code, with a search for lower electronic states (140 atoms): 224 s on 8 vCPUs (AMD EPYC).", "PBEsol relaxation of the unit cell in our DFT code, with starts or steps proposed by the learned potential PET-MAD, and its Berry phases, 2 runs (4 atoms): 19 to 25 s each on 8 vCPUs (AMD EPYC).", "PBEsol relaxations and elastic bands of a clean wall in our DFT code, with starts or steps proposed by the learned potential PET-MAD (140 atoms): 2,675 s on 8 vCPUs (AMD EPYC).", "PBEsol single points in our DFT code, with a search for lower electronic states (140 atoms): 172 s on 8 vCPUs (AMD EPYC)."]}